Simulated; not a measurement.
{"formula": "SrZnF4", "space_group": "I4_1/a", "property": "point defect", "of": {"defect": "Sr on Zn's site"}, "method": {"name": "HSE06 supercell at one k-point, with the atoms held where r²SCAN left them after a search in PBEsol, and corrected for its size", "program": "VASP 6.6.1, with our DFT code for the band gap and the permittivities, and pydefect 0.10.1 for the correction", "known_error": "This sort of defect wasn't checked systematically, but donors' levels deeper than 0.1 eV were 0.3 eV from measured ones on average, and anion vacancies' 0.5 eV; it binds localised holes less deeply than our study in r²SCAN, by up to 2 eV in the widest gaps."}, "notes": ["Charges from +2 to −2 were calculated, in a supercell of 60 atoms whose images lie 10.4 Å apart. There, at one mean-value k-point, away from Γ, VASP relaxed 17 defect structures with PBEsol, and then, with r²SCAN, the best at each charge that the defect held. A relaxation stops, often at its first step in the second functional, once it is predicted to gain under 4 meV more in the first or 8 meV in the second, and that gain is counted. One that runs out of steps may have up to 50 meV left. The size correction (after Kumagai and Oba) uses a static permittivity of 8.0 to 11.6 by axis.", "An electron that might trap itself beside it wasn't sought.", "The remaining notes are on the crystal's structure and ground state.", "The gap of a halide in r²SCAN is typically 25 to 35% too narrow, by our tests."], "caution": "Some of these results are doubtful; see the notes after them.", "values": {"stable_charges": null, "transition_levels": null}, "structure": {"origin_choice": 2, "cell": {"a": 5.445, "c": 11.635}, "sites": [["Sr", "4a", 0, 0.25, 0.125], ["Zn", "4b", 0, 0.25, 0.625], ["F", "16f", 0.1638, -0.0036, 0.7103]], "relaxed_in": "r²SCAN", "starting_structure": "a measured one from the Crystallography Open Database"}, "ground_state": {"method": "r²SCAN", "program": "our DFT code", "energy_above_hull_meV_per_atom": 17, "magnetic_order": "none"}, "notes_on_the_results": {"notes": ["VASP then ran HSE06 on two of the defect's structures and on the perfect cell, with the atoms held. Those are the states that were stable in r²SCAN or might become so, and the hybrid hasn't tested any other charge. The valence-band top is the perfect cell's highest level, moved by r²SCAN's step from its k-point to the true top, and the gap of 7.6 eV is HSE06's by our DFT code.", "Its levels in HSE06 aren't settled, since the study in r²SCAN, with self-interaction taken out, traps a hole on it, and the hybrid binds it less than that study does, and by under 0.6 eV if at all, on a structure from that study.", "Counting from the valence-band top, the study from r²SCAN's energies, in the same gap, has (+1/0) at 1.83 eV. That study's energy at a charge of +1 isn't plain r²SCAN's, whose self-interaction tends to spread a carrier. The trapped hole's energy is taken from its orbital, as calculated in the same structure without that carrier.", "These further numbers aren't settled. By HSE06's own states, at +1 and 0, (+1/0) lies 0.53 eV above the valence-band top.", "Another form of this crystal is 2 meV per atom lower, so this one may be unstable to a distortion that this supercell can't hold."]}, "run_times": {"this_property": ["Our DFT code, r²SCAN single point (12 atoms, 75 k-points): 8 s on 4 vCPUs (AMD EPYC).", "Our DFT code, HSE06 single point with band energies (12 atoms, 32 k-points, bands at 1 k-point): 25 s on 16 vCPUs (AMD EPYC).", "Our DFT code, r²SCAN single point with band energies (12 atoms, 128 k-points, bands at 4 k-points): 9 s on 4 vCPUs (AMD EPYC).", "Our DFT code, r²SCAN DFPT Γ-point phonons, permittivity and Born charges with their ground state (12 atoms, 75 k-points, further k-points of its own for the field's response): 16 s on 16 vCPUs (AMD EPYC).", "pydefect, finite-size charge corrections, 20 runs: 2 to 3 s each on 4 vCPUs, summing to 52 s.", "Its runs, timed or not, include those on the perfect crystal, and the semilocal search for the defect's structures."]}}